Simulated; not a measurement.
{"formula": "Y3NiIr2In3", "space_group": "P-62m", "property": "Bader charges", "method": {"name": "r²SCAN, with Bader's analysis of the density", "program": "our DFT code", "known_error": "In our tests on over 100 crystals, our DFT code's and VASP's mean charges of an element differed by 0.01 e in the median, and by about 0.3 e at most, in perchlorates, where our DFT code's match a calculation with all the electrons."}, "notes": ["A Bader charge is not an oxidation state: in a salt it's usually smaller, and in an alloy it also counts how the atoms share the space.", "Our own script averages the atoms' charges, and gives any maximum of the density on a bond between two like atoms of a non-metal or metalloid to those atoms.", "Electrons between the atoms, as in an electride, count as an atom's unless the density has a maximum there.", "The values leave out spin–orbit coupling."], "values": {"mean_charges_e": {"Y": 1.68, "Ni": -0.92, "Ir": -1.92, "In": -0.09}, "mean_basin_volumes_Å3": {"Y": 15.1, "Ni": 17.9, "Ir": 28.5, "In": 21.9}}, "structure": {"cell": {"a": 7.486, "c": 3.829}, "sites": [["Y", "3f", 0.4121, 0, 0], ["Ni", "1a", 0, 0, 0], ["Ir", "2d", "1/3", "2/3", 0.5], ["In", "3g", 0.7529, 0, 0.5]], "relaxed_in": "r²SCAN", "starting_structure": "a calculated one from the Open Quantum Materials Database"}, "ground_state": {"method": "r²SCAN", "program": "our DFT code", "energy_above_hull_meV_per_atom": 0, "magnetic_order": "none"}, "run_times": {"this_property": ["Our DFT code, r²SCAN single point with Bader charges (9 atoms, 637 k-points): 36 s on 4 vCPUs (AMD EPYC)."]}}